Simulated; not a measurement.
{"formula": "K2ZnCl2F2", "space_group": "I4/mmm", "property": "relaxed structure and formation energy", "method": {"name": "r²SCAN", "program": "dft", "known_error": "On oxides and halides in our tests, it missed measured formation enthalpies by 0.07 eV per atom and volumes by 1% on average. Its competing phases and elements may have used any of our builds. Put on one zero, their energies agreed within 0.13 meV per atom in nine of ten, but about one magnetic run in fifty ended in another state."}, "notes": ["A learned potential took the relaxation's first steps, and DFT finished it. No distortion of lower symmetry was looked for, except any that an order of spins or orbitals brings, so the crystal may be unstable against one.", "The hull is built from a list of measured and predicted phases of these elements, in the same method. Most of those were relaxed by a learned potential and then loosely by DFT, which in a few left the potential's cell as it was.", "The formation energy is relative to bcc K, hcp Zn, Cl₂ molecules and F₂ molecules.", "Our list of phases has no other structure of this formula, so none was compared.", "The gap of a halide in r²SCAN is typically 25 to 35% too narrow, by our tests."], "values": {"formation_energy_eV_per_atom": -2.401, "energy_above_hull_meV_per_atom": 16, "cohesive_energy_eV_per_atom": 3.48, "band_gap_eV": 4.96, "gap_is_direct": false, "least_direct_gap_eV": 5.19, "density_g_per_cm3": 3.06, "volume_Å3_per_atom": 19.55, "magnetic_order": "none", "dimensions_of_bonding": 3, "is_polar": false, "nearest_neighbours_Å": {"Zn–F": 2.14, "Zn–Cl": 2.37, "K–F": 2.83}, "neighbours": {"K": "4 F at 2.83 Å and 5 Cl (4 at 3.07 and 1 at 3.25 Å)", "Zn": "4 F at 2.14 Å and 2 Cl at 2.37 Å [ZnF₄Cl₂ octahedron]", "Cl": "1 Zn at 2.37 Å and 5 K (4 at 3.07 and 1 at 3.25 Å)", "F": "2 Zn at 2.14 Å (180° apart) and 4 K at 2.83 Å"}, "shortest_distances_of_other_pairs_Å": {"K–Zn": 3.55, "K–K": 3.69}, "lowest_mixture_of_other_formulas": [{"formula": "KZnF3", "space_group": "Pm-3m", "share_of_atoms": 0.476, "formation_energy_eV_per_atom": -2.836, "structure_is_from": "the Materials Project"}, {"formula": "K2ZnCl4", "space_group": "Pna2_1", "share_of_atoms": 0.333, "formation_energy_eV_per_atom": -1.921}, {"formula": "KCl", "space_group": "Fm-3m", "share_of_atoms": 0.191, "formation_energy_eV_per_atom": -2.238, "structure_is_from": "the Materials Project"}], "energy_above_that_mixture_meV_per_atom": 16}, "structure": {"cell": {"a": 4.282, "c": 14.925}, "sites": [["K", "4e", 0, 0, 0.3763], ["Zn", "2a", 0, 0, 0], ["Cl", "4e", 0, 0, 0.1585], ["F", "4c", 0, 0.5, 0]], "relaxed_in": "r²SCAN", "before_relaxation": {"source": "a calculated one, made by putting other elements into a structure from the Materials Project or the Crystallography Open Database and relaxing it with the learned potential PET-OMat", "space_group": "I4/mmm", "cell": {"a": 4.378, "c": 15.244}, "sites": [["K", "4e", 0, 0, 0.3762], ["Zn", "2a", 0, 0, 0], ["Cl", "4e", 0, 0, 0.156], ["F", "4c", 0, 0.5, 0]]}}, "notes_on_the_results": {"notes": ["Through its 2 Cl and 4 F, Zn shares corners with 4 Zn (Zn–F–Zn 180°). That count leaves out K.", "No moments survive from a start with parallel spins.", "The band gap is indirect, from the zone-boundary point k = (0.5, 0.5, 0) to Γ. The least direct gap lies at Γ. Here k is in the reciprocal axes of the conventional cell."]}, "run_times": {"relaxation_and_ground_state": ["r²SCAN single point, 2 runs (7 atoms): 7 s (64 k-points, spin-polarised) and 8 s (288 k-points) on 4 vCPUs (Intel Xeon).", "r²SCAN relaxation (7 atoms, 64 k-points, 5 steps): 9 s on 4 vCPUs (Intel Xeon).", "r²SCAN single point with band energies, 2 runs (7 atoms, 64 k-points): 5 s (bands at 14 k-points) and 8 s (bands at 54 k-points) on 4 vCPUs (Intel Xeon).", "Together these used 2.5 vCPU-minutes."]}}